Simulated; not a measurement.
{"formula": "ZnTe0.244Se0.756", "space_group": "F-43m", "property": "random alloy", "of": {"alloy": "ZnTe1-xSex", "x": 0.756}, "method": {"name": "r²SCAN+rVV10 on a special quasirandom cell of 90 atoms, at 0 K and without the entropy of mixing; the gap is HSE06's without spin–orbit coupling, self-consistent on one k-point, plus what a dense mesh adds in the end members, and with degenerate band edges averaged", "program": "The DFT code, and icet 4.0 for the arrangement", "known_error": "In our tests on 14 alloys of tetrahedral semiconductors, the gap (with spin–orbit coupling, where that was calculated) was on average 0.2 eV narrower than the measured one (mostly at low temperature); outside the nitrides the bowing was on average 0.1 eV off, and usually too small; and six alloys' interaction parameters lay on average 0.03 eV from those fitted to phase diagrams, usually above."}, "notes": ["The distances are means over each shared site's 4 nearest atoms.", "The formation energy is relative to hcp Zn, trigonal Se and trigonal Te.", "Our list of phases has no other structure of this formula, so none was compared."], "values": {"band_gap_eV": 2.23, "band_gap_with_spin_orbit_eV": 2.06, "gap_type": "direct", "valence_top_at": "Γ", "conduction_bottom_at": "Γ", "bowing_at_this_x_eV": 1.14, "bowing_with_spin_orbit_eV": 1.21, "end_members_gaps_in_this_structure_eV": {"ZnTe": 2.32, "ZnSe": 2.48}, "mixing_energy_meV_per_atom": 14.5, "interaction_parameter_eV_per_shared_site": 0.157, "formation_energy_eV_per_atom": -0.742, "density_g_per_cm3": 5.47, "volume_Å3_per_atom": 23.73, "volume_above_vegards_law_percent": -0.1, "mean_nearest_neighbour_distances_Å": {"Zn–Te": 2.6, "Zn–Se": 2.46}}, "structure": {"cell": {"a": 5.747}, "sites": [["Zn", "4a", 0, 0, 0], [{"Te": 0.244, "Se": 0.756}, "4c", 0.25, 0.25, 0.25]], "relaxed_in": "r²SCAN+rVV10", "starting_structure": "one between the relaxed ZnTe and ZnSe, both begun in the structure of ZnTe, which is a measured one from the Crystallography Open Database"}, "ground_state": {"method": "r²SCAN+rVV10", "program": "dft", "energy_above_hull_meV_per_atom": 15}, "notes_on_the_results": {"notes": ["The gap with spin–orbit coupling is HSE06's, less the 0.17 eV that the coupling takes from r²SCAN+rVV10's gap in this cell.", "The structure is the supercell's average, in ZnTe's symmetry, and the atoms lie up to 0.23 Å from its sites. A learned potential took the relaxation's first steps, and DFT finished it."]}, "run_times": {"this_property": ["r²SCAN+rVV10 single point, 7 runs (2 atoms): from 2 s (5×5×5 k-mesh) to 12 s (360 k-points) on 4 vCPUs, summing to 46 s.", "r²SCAN+rVV10 relaxation, 2 runs (2 atoms, 6×6×6 k-mesh, 4 steps): 5 to 7 s each on 4 vCPUs.", "r²SCAN+rVV10 relaxation (90 atoms, 2×2×2 k-mesh, 4 steps): 16 min on 16 vCPUs (Intel Xeon).", "r²SCAN+rVV10 single point with band energies, 6 runs (2 atoms): from 2 s (6×6×6 k-mesh, bands at 2 k-points) to 7 s (6×6×6 k-mesh, bands at 45 k-points) on 4 vCPUs, summing to 27 s.", "r²SCAN+rVV10 single point with band energies (90 atoms, 1 k-point, bands at 5 k-points): 6.8 min on 16 vCPUs (Intel Xeon).", "r²SCAN+rVV10+SOC single point with band energies, 4 runs (2 atoms): from 5 s (5×5×5 k-mesh, bands at 8 k-points) to 10 s (5×5×5 k-mesh, with a search for the band edges) on 4 vCPUs, summing to 32 s.", "r²SCAN+rVV10+SOC single point with band energies (90 atoms, 1 k-point, bands at 1 k-point): 24 min on 32 vCPUs (Intel Xeon).", "The learned potential PET-MAD, first guess at the structure, which DFT may not use (2 atoms): 9 s on 4 vCPUs (AMD EPYC).", "The learned potential PET-MAD, relaxations of the shaken end members, with the choice of their supercell (90 atoms): 40 s on 4 vCPUs (Intel Xeon).", "HSE06 single point with band energies, 4 runs (2 atoms, bands at 5 k-points): from 9 s (6×6×6 k-mesh) to 19 s (45 k-points) on 16 vCPUs, summing to 58 s.", "icet and the learned potential PET-MAD, search for a special quasirandom structure, and its relaxation to start DFT from (90 atoms): 46 s on 4 vCPUs (AMD EPYC).", "HSE06 single point with unfolded bands (90 atoms, 1 k-point, bands at 2 k-points): 26 min on 32 vCPUs (Intel Xeon).", "Together these used 33 vCPU-hours.", "Of these, the runs added for a random alloy's supercell used 33 vCPU-hours.", "Its runs, timed or not, include those on its pure end members."]}}